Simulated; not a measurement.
{"formula": "PrZn11", "space_group": "I4_1/amd", "property": "vacancy", "of": {"defect": "Zn vacancy", "site": ["Zn", "8d", 0, 0, 0.5], "charge": 0}, "method": {"name": "r²SCAN supercell, relaxed in a fixed cell", "program": "our DFT code", "known_error": "In 25 pure metals the vacancy's energy was 0.3 eV from the measured one on average and up to 1.1 eV off; no alloy or metallic compound was checked, and of magnetic compounds only two oxides, whose O vacancies were 0.3 and 0.9 eV too high."}, "notes": ["It is in a supercell of 72 atoms that repeats every 10.5 Å.", "Its cell was run without spin, so no moment was looked for.", "The 4f electrons of Pr are held in the core, so their moments are left out, and their number can't change beside a vacancy.", "In the compound the chemical potential of Zn is at most its element's, and wherever it is lower, the vacancy costs less by as much.", "An element's sites are numbered in the order in which the structure lists them.", "The remaining notes are on the crystal's structure and ground state.", "Pr is calculated as trivalent, with its 4f electrons held in the core, so their moment and levels are left out. Its PAW file is pslibrary's, regenerated with an added f projector that was set by agreement with VASP."], "caution": "The crystal's structure or ground state is in some doubt; see the notes after the results.", "values": {"formation_energy_with_its_atom_put_in_its_element_eV": 0.55, "the_same_with_no_atom_moved_eV": 0.81, "element_as": "hcp Zn (space group P6_3/mmc)", "change_of_net_moment_without_4f_moments_muB": null}, "structure": {"origin_choice": 2, "cell": {"a": 10.509, "c": 6.762}, "sites": [["Pr", "4a", 0, 0.75, 0.125], ["Zn", "4b", 0, 0.25, 0.375], ["Zn", "8d", 0, 0, 0.5], ["Zn", "32i", 0.1226, 0.0442, 0.1791]], "relaxed_in": "r²SCAN", "starting_structure": "a calculated one from the Materials Project"}, "ground_state": {"method": "r²SCAN", "program": "our DFT code", "energy_above_hull_meV_per_atom": 0, "magnetic_order_without_4f_moments": "none"}, "notes_on_the_results": {"notes": ["Of the sites that DFT relaxed, the cheapest is Zn2. The energy with no atom moved is rough, since it adds the gain by relaxing as found on the relaxation's coarser k-points.", "Relaxing moves the nearest atoms: 10 Zn by 0.11 Å inwards on average.", "The final run's finer k-points lowered the vacancy's energy by 0.10 eV, which is included. A learned potential (PET-OMat) gave DFT its first guesses, and found no other low minimum by pushing the atoms around this vacancy. Also relaxed: Zn1, 0.12 eV higher (its largest move is Zn's 0.10 Å); Zn3, 0.12 eV higher (its largest move is Zn's 0.11 Å).", "The remaining notes are on the crystal's structure and ground state.", "Learned potentials relaxed some other structures of this formula and put them higher, and DFT didn't calculate them, so one may still be lower."]}, "run_times": {"this_property": ["The learned potential PET-OMat, relaxations of a supercell with a vacancy (71 atoms, 3 defect positions): 64 s on 16 vCPUs (AMD EPYC).", "Our DFT code, r²SCAN relaxation in a fixed cell, 4 runs (16 k-points, 4 steps): from 47 s to 92 s (both of those: 71 atoms) on 16 vCPUs, summing to 4.0 min.", "Our DFT code, r²SCAN single point, 7 runs: from 33 s (71 atoms, 16 k-points) to 8.3 min (71 atoms, 147 k-points) on 16 vCPUs (Intel Xeon), summing to 19 min.", "Our DFT code, r²SCAN single point (24 atoms, 48 k-points): 22 s on 4 vCPUs (Intel Xeon).", "Together these used 6.6 vCPU-hours.", "Its runs, timed or not, include those on the perfect crystal, but not any shared ones behind its element's energy."]}}